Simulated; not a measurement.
{"material": "amorphous Zn₅₆Ga₂₆Sn₁₈ oxide", "nominal_atomic_percent": {"Ga": 11.26, "O": 56.71, "Sn": 7.79, "Zn": 24.24}, "how_its_cells_were_made": "The learned potential PET-MAD-S 1.6 cooled 6 melts of about 103 atoms (starting temperature 2800 to 3400 K) at 62 to 74 K/ps, with its pressure corrected to DFT's, to 45% of their starting temperature, and then to 300 K in a few ps. VASP, in r²SCAN+rVV10 without spin, then relaxed each glass's atoms and volume at 0 K. Springs kept the hot anions from pairing. So fast a quench leaves more disorder than a real glass has, and the composition may really crystallise or unmix.", "cell": "Number 1 of 6. One cell's values scatter about the glass's.", "atoms_in_the_cell": {"Ga": 12, "O": 59, "Sn": 8, "Zn": 25}, "structure": {"method": "A learned potential's quench, last relaxed in r²SCAN+rVV10 by our DFT code.", "cubic_cell_side_angstrom": 10.849, "positions_angstrom": {"Ga": [[7.21, 8.1, 7.17], [0.99, 2.02, 3.76], [4.5, 3.32, 8.28], [4.69, 0.41, 7.18], [2.4, 5.76, 7.72], [0.19, 6.64, 10.12], [9.07, 5.91, 7.66], [6.53, 3.38, 2.85], [7.54, 3.54, 8.33], [9.87, 3.69, 2.7], [3.09, 6.83, 3.7], [4.77, 4.24, 0.49]], "O": [[7.17, 5.2, 9.13], [4.21, 7.32, 5.16], [7.99, 6.83, 0.63], [0.82, 6.43, 1.09], [2.73, 2.12, 4.33], [6.63, 4.61, 4.34], [7.32, 6.47, 6.24], [2.03, 7.44, 6.91], [9.25, 0.53, 8.6], [6.92, 1.26, 0.85], [6.22, 0.34, 8.15], [9.55, 7.95, 4.34], [2.75, 5.03, 4.11], [9.8, 5.52, 9.42], [6.09, 3.11, 7.37], [2.97, 8.63, 3.0], [1.59, 9.47, 5.26], [9.97, 0.52, 0.7], [4.88, 2.98, 10.04], [1.87, 6.14, 9.5], [10.41, 8.34, 10.14], [4.78, 0.23, 2.25], [7.92, 10.32, 3.09], [4.38, 10.56, 5.47], [0.55, 1.69, 6.73], [1.13, 6.95, 4.14], [3.67, 9.77, 7.79], [0.08, 0.43, 3.88], [1.96, 10.73, 1.5], [2.71, 8.42, 0.07], [6.03, 2.0, 4.14], [8.79, 4.12, 7.13], [2.83, 4.49, 0.83], [1.68, 4.37, 6.81], [7.58, 9.85, 10.46], [10.77, 3.4, 4.49], [0.99, 10.53, 9.42], [10.79, 8.97, 2.11], [8.66, 7.68, 8.23], [10.23, 9.44, 6.73], [5.84, 8.07, 8.4], [1.11, 2.52, 10.01], [4.8, 3.1, 1.99], [6.66, 4.7, 1.31], [4.88, 6.06, 10.71], [8.31, 1.67, 5.82], [6.85, 7.22, 3.49], [4.31, 10.6, 10.46], [9.9, 4.27, 0.92], [8.32, 2.74, 2.91], [10.37, 6.14, 6.35], [8.26, 2.91, 9.89], [4.13, 5.13, 8.03], [3.64, 1.92, 7.46], [7.31, 9.51, 6.05], [5.6, 8.67, 1.17], [9.55, 5.48, 3.23], [4.18, 6.4, 2.21], [0.74, 2.77, 2.11]], "Sn": [[3.75, 9.61, 1.4], [8.31, 4.87, 10.79], [3.34, 8.88, 6.06], [8.37, 0.91, 10.4], [2.92, 6.47, 0.47], [10.54, 7.11, 2.71], [0.23, 7.9, 5.8], [6.16, 6.81, 1.64]], "Zn": [[1.44, 9.82, 3.26], [8.29, 6.01, 4.58], [0.67, 9.56, 0.35], [7.76, 8.82, 4.31], [8.38, 8.15, 10.12], [0.21, 0.05, 5.84], [9.68, 10.6, 2.43], [5.83, 9.73, 9.47], [0.94, 3.97, 0.35], [5.77, 6.23, 4.99], [9.86, 2.83, 6.17], [7.87, 0.25, 7.08], [2.28, 2.62, 6.29], [7.83, 1.14, 4.02], [4.4, 0.96, 3.98], [10.27, 9.59, 8.61], [0.38, 1.46, 8.66], [6.77, 3.09, 5.6], [3.24, 3.71, 2.93], [6.66, 10.3, 1.61], [2.78, 10.01, 9.41], [5.01, 1.43, 0.48], [5.52, 6.25, 8.84], [0.98, 1.33, 0.64], [1.0, 5.0, 5.1]]}}, "density": {"method": "The volume that VASP's r²SCAN+rVV10 gave after the learned potential's quench.", "known_error": "It was 4% from the measured density (root mean square) in 45 oxide glasses and dense films.", "g_per_cm3": 5.68}, "thermal_conductivity": {"method": "Calculated by the harmonic theory of Allen and Feldman, in r²SCAN+rVV10 without spin, by our plane-wave PAW DFT code. That relaxed the cell's atoms again at its volume, to 0.003 eV/Å, and found its force constants by perturbation theory, at 500 eV and Γ. They were interpolated to 4×4×4 wavevectors, with the long-ranged forces of the Born charges. A mode's diffusivity sums its couplings to the others by the heat flux, and we gave that sum's delta function a Gaussian's standard deviation of 0.94 meV, which is four spacings of the lower half of the modes. The modes have Bose–Einstein statistics, and the structure is frozen at every temperature. Anharmonicity, the long free paths of sound waves, any electrons' heat and a film's interfaces are left out.", "known_error": "It usually reads low, and it failed its check on films. For about 55 bulk oxide glasses at room temperature, it gave a median 0.8 of the measured value, and 0.65 to 1.1 for eight in ten. About a quarter of those were measured as diffusivities, which we multiplied by our own heat capacities. For 19 oxide and nitride films the median was 0.8 too, but that range was 0.5 to 1.6, and it predicted the changes between one laboratory's films no better than assuming none. In–Zn and In–Ga–Zn oxides read 0.45 to 0.75, and no oxide of Hf or Zr could be checked. Other temperatures are nearly unchecked, and the cold values can be much lower still, as Si₃N₄'s was at 100 K.", "at_300_k_w_per_m_k": 0.769, "along_x_y_and_z_at_300_k_w_per_m_k": [0.738, 0.801, 0.77], "by_temperature_w_per_m_k": {"100 K": 0.449, "150 K": 0.583, "200 K": 0.67, "250 K": 0.729, "300 K": 0.769, "400 K": 0.818, "500 K": 0.845, "600 K": 0.861}}, "dielectric_response": {"method": "Perturbation theory in r²SCAN+rVV10 by our DFT code, on a shifted 2×2×2 mesh, with the ions' part from the harmonic modes at Γ. One soft mode can dominate that part in a cell.", "known_error": "These weren't themselves checked against measurements. In 356 oxide cells both constants were a median 2% above those of a method in VASP, whose static constant erred by about 25% against measured oxides. That one was 1.6 to 1.8 times too high for five of nine films with much La or Zr, and only 0.4 to 0.6 of the four highest measured constants, those of Nb₂O₅, SrTa₂O₆, LaLuO₃ and a bismuth borate.", "electronic_dielectric_constant": 4.0, "static_dielectric_constant": 12.6, "mean_born_charges_e": {"Ga": 2.89, "O": -2.02, "Sn": 3.87, "Zn": 2.15}}, "run_times": ["r²SCAN+rVV10 relaxation, perturbation theory with a field and Allen–Feldman sums in our DFT code (104 atoms): 729 s on 16 vCPUs (AMD EPYC)."]}